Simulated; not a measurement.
{"formula": "ZrSnO3", "space_group": "R-3", "property": "core-level shift in X-ray photoemission", "of": {"line": "Sn 3d", "reference": "white tin, in space group 141"}, "method": {"name": "r²SCAN without spin–orbit coupling, with a core electron taken out of one atom in a supercell of 40 atoms, and the valence electrons relaxed (ΔSCF). Our own script subtracts the reference crystal's result", "program": "VASP 6.6.1, with our DFT code and pydefect 0.10.1 for a charged supercell's images", "known_error": "In our tests on 16 lines of oxides with a gap, 11 shifts were 0.4 to 1.5 eV above the measured ones, by 1.1 on average, and the others, which were Ti's and those of the narrow-gap Bi₂O₂Se, were up to 0.8 below them."}, "notes": ["The hole leaves the supercell charged. The screening part includes a correction of +0.51 eV for its periodic images, with the electrons' permittivity of 4.1 to 4.8 that our DFT code gives in r²SCAN.", "Counted from the valence band's top, as the known error's measurements of such crystals are too, a shift tells as much of that top as of the atom's charge. Counted from the Fermi level, as most spectra are, the line would lie higher by up to that top's real distance from the conduction band. The top is r²SCAN's, whose error differs between kinds of state, so a small shift between two crystals with unlike tops may be the functional's.", "A positive shift is a higher binding energy than the reference's. The initial-state part is from the level's depth in the ground state, and the screening part is positive where the hole is screened less well than in the reference. Satellites, vibrations and surfaces are left out.", "The level's depth is from the crystal's own cell, and the screening part from two runs of the supercell with the same settings, with the hole and without. There the hole's atom is a species of its own, and the others may have softer PAW files.", "The reference was calculated at its measured structure.", "The remaining notes are on the crystal's structure and ground state.", "The gap in r²SCAN+rVV10 is typically 20 to 30% too narrow, by our tests."], "values": {"binding_energy_from_the_valence_band_top_eV": 485.81, "binding_energy_shift_eV": 0.91, "initial_state_part_eV": -0.84, "screening_part_eV": 1.75, "counted_from": "the valence band's top", "reference_counted_from": "the Fermi level"}, "structure": {"cell": {"a": 5.425, "c": 20.283}, "sites": [["Zr", "6c", 0, 0, 0.1677], ["Sn", "6c", 0, 0, 0.392], ["O", "18f", 0.0017, 0.3425, 0.5542]], "relaxed_in": "r²SCAN+rVV10", "starting_structure": "a calculated one from the Alexandria database"}, "ground_state": {"method": "r²SCAN+rVV10", "program": "our DFT code", "energy_above_hull_meV_per_atom": 165, "magnetic_order": "none"}, "run_times": {"this_property": ["Our DFT code, r²SCAN DFPT permittivity and Born charges with their ground state (10 atoms, 128 k-points, further k-points of its own for the field's response): 11 s on 16 vCPUs (Intel Xeon).", "pydefect, image-charge correction: 1 s on 4 vCPUs (Intel Xeon).", "Its runs, timed or not, include those on its reference."]}}